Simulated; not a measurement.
{"formula": "NaVO3", "space_group": "C2/c", "property": "Seebeck coefficient against doping and temperature", "of": {"carriers": "holes"}, "method": {"name": "Boltzmann equation at a constant relaxation time, on HSE06's bands with spin–orbit coupling, as our own script fitted them to its levels and r²SCAN's", "program": "The DFT code and BoltzTraP2 26.3.1", "known_error": "In our only tests with gaps over 1 eV in r²SCAN, on three oxides and TiCoSb, whose gaps reach 2.2 eV, it fell short of all 14 measured coefficients, typically by a third."}, "notes": ["BoltzTraP2 interpolated the bands from 146 k-points that symmetry leaves distinct, and misses further points near the edges by about 3 meV.", "Each mass is that of one parabolic band with as many holes and the same conductivity or Seebeck coefficient.", "The values without an axis are for grains of all orientations side by side. In so low a symmetry the axes are the conductivity's principal ones, which are found anew at each doping and temperature.", "While one sign of carrier conducts, the coefficient depends on how the relaxation time changes with energy, and not on its length. The second set of values has scattering in proportion to the density of states, which in doped crystals missed measurements by more, nearly always falling short, and sometimes had the wrong sign.", "Doping only moves the Fermi level in the static crystal's bands, which is crude at 10²¹ per cm³. Phonon drag and polarons are left out, and whether the crystal can be so doped or so heated isn't calculated.", "The remaining notes are on the crystal's structure and ground state.", "A measured crystal that otherwise matches it is reported with a distortion to a lower symmetry, which the calculated one lacks.", "In a chromate or an alkali metal's vanadate, the gap in r²SCAN can be too wide, as four were by 15 to 23% in our tests."], "caution": "Some of these results are doubtful; see the notes after them.", "structure": {"cell": {"a": 10.615, "b": 9.424, "c": 5.877, "beta": 109.62}, "sites": [["Na", "4e", 0, 0.088, 0.25], ["Na", "4e", 0, 0.7159, 0.25], ["V", "8f", 0.2078, 0.4102, 0.2327], ["O", "8f", 0.1276, 0.1001, 0.6662], ["O", "8f", 0.1434, 0.2513, 0.1738], ["O", "8f", 0.1476, 0.4967, 0.4498]], "relaxed_in": "r²SCAN", "starting_structure": "a measured one from the Crystallography Open Database"}, "values": {"net_doping_per_cm3": [1e+18, 1e+19, 1e+20, 1e+21], "seebeck_coefficient_microvolt_per_K": {"300 K": [758, 559, 362, 172], "600 K": [826, 628, 429, 232], "900 K": [868, 669, 471, 274]}, "seebeck_coefficient_with_scattering_by_density_of_states_microvolt_per_K": {"300 K": [709, 511, 314, 123], "600 K": [786, 588, 390, 194], "900 K": [847, 648, 450, 256]}, "seebeck_coefficient_by_axis_microvolt_per_K": {"best conducting": {"300 K": [749, 550, 353, 162], "600 K": [812, 614, 416, 218], "900 K": [843, 644, 446, 247]}, "second": {"300 K": [762, 564, 366, 175], "600 K": [825, 626, 428, 230], "900 K": [852, 654, 456, 256]}, "third": {"300 K": [803, 605, 407, 215], "600 K": [884, 686, 488, 292], "900 K": [957, 758, 560, 365]}}, "conductivity_over_relaxation_time_1e18_per_ohm_m_s": {"300 K": [0.0046, 0.046, 0.45, 4.2], "600 K": [0.003, 0.03, 0.3, 2.8], "900 K": [0.0021, 0.021, 0.21, 2.0]}, "conductivity_over_relaxation_time_by_axis_1e18_per_ohm_m_s": {"best conducting": {"300 K": [0.0085, 0.085, 0.84, 7.5], "600 K": [0.0051, 0.051, 0.5, 4.6], "900 K": [0.0033, 0.033, 0.33, 3.1]}, "second": {"300 K": [0.004, 0.04, 0.4, 3.7], "600 K": [0.0027, 0.027, 0.27, 2.5], "900 K": [0.0018, 0.018, 0.18, 1.7]}, "third": {"300 K": [0.0013, 0.013, 0.13, 1.3], "600 K": [0.0012, 0.012, 0.12, 1.2], "900 K": [0.0012, 0.012, 0.12, 1.2]}}, "fermi_level_below_the_valence_band_top_eV": {"300 K": [-0.17, -0.11, -0.05, 0.02], "600 K": [-0.4, -0.28, -0.16, -0.04], "900 K": [-0.65, -0.47, -0.29, -0.11]}, "conductivity_mass_in_electron_masses": {"300 K": [6.2, 6.2, 6.2, 6.7], "600 K": [9.4, 9.4, 9.5, 10], "900 K": [13, 13, 13, 14]}, "seebeck_mass_in_electron_masses": {"300 K": [7.7, 7.7, 7.7, 7.5], "600 K": [6.6, 6.6, 6.5, 6.3], "900 K": [6.0, 6.0, 6.0, 5.9]}, "highest_power_factor_over_relaxation_time_1e10_W_per_m_K2_s": {"300 K": 12, "600 K": 15, "900 K": 15}, "doping_at_that_power_factor_per_cm3": {"300 K": 1e+21, "600 K": 1e+21, "900 K": 1e+21}, "seebeck_coefficient_at_that_power_factor_microvolt_per_K": {"300 K": 172, "600 K": 232, "900 K": 274}, "gap_of_these_bands_eV": 4.86}, "ground_state": {"method": "r²SCAN", "program": "dft", "energy_above_hull_meV_per_atom": 0, "magnetic_order": "none"}, "notes_on_the_results": {"notes": ["The holes are so heavy that they may hop rather than move in bands, which the calculation assumes.", "The bands are r²SCAN's, corrected by a fit to HSE06's own levels at 38 k-points. Near the edges the fit misses a point that is left out of it by about 7 meV, on average.", "The bands have a gap of 4.86 eV, against a gap of 3.63 eV in r²SCAN with spin–orbit coupling.", "Within 0.3 eV of their top, the valence bands have maxima at Γ (one valley), at Γ (one valley, 0.06 eV lower), at the zone-boundary point k = (0.5, 0.5, −0.5) (one valley, 0.10 eV lower), at a point near k = (0.47, 0, −0.56) (2 valleys, 0.13 eV lower) and further off at other points. Here k is in the reciprocal axes of the conventional cell. Valleys with a barrier of under 15 meV between them count as one.", "The highest power factor is sought among the dopings of 10¹⁷ to 10²¹ per cm³ that give the coefficient the carriers' own sign, and leave the Fermi level within 0.5 eV of the gap. At 300, 600 and 900 K it is still rising at one of those limits.", "The remaining notes are on the crystal's structure and ground state.", "The crystal's relaxation began in space group Cc with 20 atoms in the primitive cell, and ended within 0.03 Å of the higher symmetry of space group C2/c."]}, "run_times": {"this_property": ["r²SCAN+SOC single point with band energies, 5 runs (20 atoms, 36 k-points): from 12 s (bands at 8 k-points) to 41 s (bands at 65 k-points) on 16 vCPUs (AMD EPYC), summing to 2.0 min.", "Gaussian-process model of a hybrid's correction to the bands, 3 runs: 2 to 3 s each on 4 vCPUs (AMD EPYC), summing to 8 s.", "HSE06+SOC single point with band energies, 3 runs (20 atoms, 18 k-points, light settings): from 74 s (bands at 9 k-points) to 84 s (bands at 12 k-points) on 32 vCPUs (AMD EPYC), summing to 4.0 min.", "BoltzTraP2, band interpolation and Boltzmann transport (20 atoms, 21 bands, 146 irreducible k-points): 9 s on 4 vCPUs (AMD EPYC).", "BoltzTraP2, band interpolation and search for valleys (20 atoms, 21 bands, 146 irreducible k-points): 4 s on 4 vCPUs (AMD EPYC).", "Together these used 2.7 vCPU-hours."]}}